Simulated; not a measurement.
{"formula": "Zr3Ga", "space_group": "I4/mmm", "property": "electric field gradients and quadrupole couplings", "method": {"name": "r²SCAN", "program": "dft", "known_error": "In our tests on 74 crystals, 83 quadrupole couplings of various elements lay typically 10% from the measured ones, and within 25% four times in five, though small ones can be far off."}, "notes": ["The gradients are for atoms at rest. Vzz is the tensor's principal value of largest size. A coupling is the size of eQVzz/h, for the isotope's tabulated quadrupole moment Q (Stone, IAEA, INDC(NDS)-0833, 2021). A site's number counts its element's sites in the structure's order."], "caution": "Some of these results are doubtful; see the notes after them.", "values": {"sites": {"Zr1": {"Vzz_1e21_V_per_m2": -5.84, "asymmetry": 0.0, "isotope": "91Zr", "quadrupole_coupling_size_MHz": 24.8, "highest_NQR_line_MHz": 7.45}, "Zr2": {"Vzz_1e21_V_per_m2": -0.78, "asymmetry": 0.0, "isotope": "91Zr", "quadrupole_coupling_size_MHz": 3.3, "highest_NQR_line_MHz": 0.991}, "Ga": {"Vzz_1e21_V_per_m2": 1.86, "asymmetry": 0.0, "Vzz_axis": "along c", "isotope": "69Ga", "quadrupole_coupling_size_MHz": 7.7, "highest_NQR_line_MHz": 3.85}}}, "structure": {"cell": {"a": 4.242, "c": 9.242}, "sites": [["Zr", "2a", 0, 0, 0], ["Zr", "4d", 0, 0.5, 0.25], ["Ga", "2b", 0, 0, 0.5]], "relaxed_in": "r²SCAN", "starting_structure": "a calculated one from the Alexandria database"}, "ground_state": {"method": "r²SCAN", "program": "dft", "energy_above_hull_meV_per_atom": 80, "magnetic_order": "none"}, "notes_on_the_results": {"notes": ["By Löwdin's projections, Ga's p orbital along the axis of Vzz holds 0.86 electrons, and the two across it 0.89 each on average. These counts move charge from anions to cations, so they compare only between sites with like neighbours, and to about 0.03 electron. In our tests an imbalance of under 0.2 electron followed the gradient poorly.", "At Zr1 and Zr2, a coarser mesh of k-points may change the gradient by up to a quarter, or by 0.04 × 10²¹ V/m² where it is small.", "The remaining notes are on the crystal's structure and ground state.", "Another structure of this formula, one from the Materials Project in space group Pm-3m, lies 34 meV per atom below the crystal."]}, "run_times": {"this_property": ["r²SCAN single point with electric field gradients (4 atoms, 12,348 k-points): 18 s on 16 vCPUs (Intel Xeon).", "r²SCAN single point with electric field gradients (4 atoms, 4,800 k-points): 41 s on 4 vCPUs (Intel Xeon).", "r²SCAN single point (4 atoms, 3,200 k-points): 16 s on 4 vCPUs (AMD EPYC).", "Together these used 8.6 vCPU-minutes."]}}